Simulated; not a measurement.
{"formula": "Cs2PdI2Cl4", "space_group": "I4/mmm", "property": "band gap's change with temperature", "method": {"name": "the non-adiabatic theory of Allen, Heine and Cardona, with r²SCAN's electrons and harmonic phonons from displaced atoms in a supercell, and a learned potential's thermal expansion", "program": "VASP 6.6.1, with our DFT code for the Born charges, the electronic permittivity and the expansion's effect on the gap; UPET 0.3.1 for the learned potentials; phonopy 4.13.0 to test the phonons; and our own scripts for the force constants, the longest polar waves, Fröhlich's estimate and the expansion", "known_error": "In our tests on tetrahedral group IV, III–V and II–VI semiconductors, 12 slopes near 300 K were typically 12% off measurement, mostly too gentle, and 15 zero-point shifts 40% off (most against the values in Miglio et al., arXiv:2011.12765), mostly too large in size, but other crystals may err far more: in LiH the method missed nearly all of the gap's measured fall from 0 to 300 K."}, "notes": ["Each shift, and each change of the cell, is from the static crystal, whose atoms are at rest. A band edge's shift is positive upward in energy. The edges' wave vectors are the ground state's, and a real or warm crystal may order its valleys otherwise. Excitons, spin–orbit coupling and the phonons' anharmonicity are left out.", "The thermal expansion is by the quasi-harmonic approximation to first order, in the learned potential PET-OMAD, on a structure that the potential relaxed and DFT didn't. Its strains are put on the cell that is given, and DFT gives their effect on the gap.", "Such potentials' expansions are typically 10 to 20% off measurement, and sometimes far more, and they often err on which axis expands more.", "The phonons were calculated in one supercell, of 72 atoms and with one wave vector for its electrons, and interpolated to a mesh of 12×12×12, with a correction for longer polar waves.", "A broadening of the levels by 20 meV leaves the polar phonons' part of the slope unsure by about 20%, and usually too steep.", "With I, spin–orbit coupling can change an edge and its shift.", "The vibrations are calculated without rVV10, in the cell that was relaxed with it.", "Fröhlich's binding, αħω, is what the field of the polar phonons alone would give a carrier at its band edge, and is only for comparison. Its mass is the square of the mean of √m over directions and over the edge's bands, a polar phonon's energy from the edge.", "A band edge's k is in the reciprocal vectors of the cell that is given.", "The gap at 300 K is the ground state's gap without spin–orbit coupling plus the shift, so it has that gap's error.", "The remaining notes are on the crystal's structure and ground state.", "With spin–orbit coupling a gap in r²SCAN+rVV10 is usually too narrow, so it needn't be nearer the real one than the gap without."], "caution": "Some of these results are doubtful; see the notes after them.", "structure": {"cell": {"a": 8.082, "c": 8.817}, "sites": [["Cs", "4d", 0, 0.5, 0.25], ["Pd", "2a", 0, 0, 0], ["I", "4e", 0, 0, 0.3391], ["Cl", "8h", 0.2026, 0.2026, 0]], "relaxed_in": "r²SCAN+rVV10", "starting_structure": "a measured one from the Crystallography Open Database"}, "values": {"slope_at_300_K_meV_per_K": -0.31, "zero_point_shift_meV": -78, "shift_at_300_K_meV": -139, "change_from_0_to_300_K_meV": -61, "band_gap_at_300_K_in_r²SCAN+rVV10_eV": 0.75, "by_vibrations_at_a_fixed_lattice": {"slope_at_300_K_meV_per_K": -0.64, "zero_point_shift_meV": -96, "shift_at_300_K_meV": -251}, "by_thermal_expansion": {"slope_at_300_K_meV_per_K": 0.33, "zero_point_shift_meV": 18, "shift_at_300_K_meV": 112}, "valence_edge_at_a_fixed_lattice": {"at": "Γ", "slope_at_300_K_meV_per_K": 0.41, "zero_point_shift_meV": 53, "shift_at_300_K_meV": 157}, "conduction_edge_at_a_fixed_lattice": {"at": "the zone-boundary point k = (0, 0, 1)", "slope_at_300_K_meV_per_K": -0.23, "zero_point_shift_meV": -43, "shift_at_300_K_meV": -95}, "frohlich_coupling": {"hole": 4.4, "electron": 2.2}, "frohlich_binding_meV": {"hole": 48, "electron": 24}, "frohlich_mass_m_e": {"hole": 1.7, "electron": 0.36}, "mean_electronic_permittivity": 7.6, "mean_static_permittivity": 25.4, "mean_polar_phonon_meV": 11, "mean_phonon_meV": 15, "rms_displacement_along_one_axis_pm": {"Cl": {"0 K": 6.4, "300 K": 15.4}, "Pd": {"0 K": 4.3, "300 K": 12.2}, "I": {"0 K": 4.9, "300 K": 15.4}, "Cs": {"0 K": 5.3, "300 K": 16.8}}, "volume_change_in_a_learned_potential_percent": {"0 K": 0.67, "300 K": 4.46}, "axes_change_at_300_K_in_a_learned_potential_percent": {"a": 1.89, "c": 0.62}}, "ground_state": {"method": "r²SCAN+rVV10", "program": "our DFT code", "energy_above_hull_meV_per_atom": 0, "band_gap_eV": 0.89, "band_gap_with_spin_orbit_eV": 0.66, "magnetic_order": "none"}, "notes_on_the_results": {"notes": ["A second learned potential, PET-MAD, gives its own expansion, likewise of a structure that it relaxed, which moves the gap by +15 meV at 0 K and +87 meV at 300 K, with a slope of +0.256 meV/K.", "Halving that mesh moves the shifts at 0 and 300 K by 36 and 3 meV, and the slope by 0.15 meV/K, so they are rough.", "In VASP's runs for the vibrations, the gap between the wave vectors of the ground state's edges is 0.89 eV before any shift.", "The remaining notes are on the crystal's structure and ground state.", "In our tests on compounds of Rh, Ir, Pd, Pt or Au with oxygen or a halogen, so narrow a gap in r²SCAN+rVV10 was typically 45 to 65% narrower than HSE06's, which may itself be too wide."]}, "run_times": {"this_property": ["Our DFT code, r²SCAN single point (9 atoms, 5×5×5 k-mesh): 7 s on 4 vCPUs (AMD EPYC).", "Our DFT code, r²SCAN DFPT permittivity and Born charges with their ground state (9 atoms, 5×5×5 k-mesh, 11×11×11 k-mesh for the density and further k-points of its own for the field's response): 5.2 min on 16 vCPUs (Intel Xeon).", "The learned potential PET-OMAD, relaxation, and quasi-harmonic phonons in supercells (9-atom unit cell): 63 s on 4 vCPUs (Intel Xeon).", "Our DFT code, r²SCAN+rVV10 single point, 7 runs (9 atoms, 5×5×5 k-mesh): 8 to 20 s each on 4 vCPUs (Intel Xeon), summing to 86 s.", "Our DFT code, r²SCAN+rVV10 single point with band energies, 7 runs (9 atoms, bands at 14 k-points): from 7 s (3×3×3 k-mesh) to 19 s (72 k-points) on 4 vCPUs (Intel Xeon), summing to 84 s.", "The learned potential PET-MAD, relaxation, and quasi-harmonic phonons in supercells (9-atom unit cell): 73 s on 4 vCPUs (Intel Xeon)."]}}